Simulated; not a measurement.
{"formula": "Mn5Sb4", "space_group": "I4/m", "property": "magnetic moments under pressure", "method": {"name": "r²SCAN, from cells of slightly less and more volume with the shape and atoms relaxed, at 0 K", "program": "dft", "known_error": "In our tests of r²SCAN on three strongly magnetic metals, the net moment's fall with pressure was within 12% of the measured one in two of them, but three times too small in YFe₂, and in 29 crystals whose d ln m/d ln V was 1 or more, another meta-GGA found no magnetic order in half, and typically differed by a factor of two in the rest."}, "notes": ["r²SCAN can give V, Cr or Mn moments that are too large, or that the real metal lacks, and may then make it far too soft. In one test, on ten metals in which a third or more of the atoms were of those elements and had at least 1 μB, three bulk moduli were 24 to 43% below the measured ones, and the rest within 18%.", "The values leave out spin–orbit coupling.", "The remaining notes are on the crystal's structure and ground state.", "r²SCAN can give a metal moments that are too large, or that the real one lacks, and can choose the wrong order.", "r²SCAN's large moments on Mn made several metals' volumes over 5% too large in our tests."], "structure": {"cell": {"a": 10.09, "c": 3.976}, "sites": [["Mn", "2a", 0, 0, 0], ["Mn", "8h", 0.3133, 0.4049, 0], ["Sb", "8h", 0.0798, 0.2654, 0]], "relaxed_in": "r²SCAN", "starting_structure": "a calculated one from the Alexandria database"}, "values": {"log_moment_slope_with_log_volume": 0.44, "hydrostatic_bulk_modulus_GPa": 40.4}, "ground_state": {"method": "r²SCAN", "program": "dft", "energy_above_hull_meV_per_atom": 68, "magnetic_order": "ferrimagnetic"}, "notes_on_the_results": {"notes": ["With 2% less and more volume (steps of 0.02 in ln V), and the shape and atoms relaxed, in the same magnetic order, the pressure changes by +0.83 and −0.79 GPa, which is a bulk modulus of 40.4 GPa. Each 1% of volume changes a by 0.40% and c by 0.20%.", "The integral of the spin density's size, which is 2.39 μB per atom, changes by −0.90% when squeezed and by +0.87% when stretched, so d ln m/d ln V is 0.44. The net moment changes by −0.039 and +0.029 μB per formula unit."]}, "run_times": {"this_property": ["r²SCAN relaxation in a fixed cell, 5 runs (9 atoms, 648 k-points, spin-polarised): from 15 s (2 steps) to 56 s (3 steps) on 16 vCPUs, summing to 2.6 min."]}}